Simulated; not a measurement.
{"formula": "Y3Si", "space_group": "Pnma", "property": "surface energy and work function", "of": {"face": "(0 1 0)", "termination": "Y, with YSi at 1.77 Å beneath it as cut"}, "method": {"name": "r²SCAN on a slab", "program": "dft", "known_error": "In our r²SCAN tests on four faces of Fe and Ni, work functions were 0.25 to 1.0 eV too low, and Fe's mean surface energy matched measurement; other magnets' are untested."}, "notes": ["The slab was started in the crystal's magnetic order, and no other was tried at the face.", "The surface stress is rough: in our test on one face of a metal, it went from 0.8 to 1.9 N/m with the mesh and the thickness.", "The cut breaks 28.8 Y–Y (3.49 to 3.61 Å) and 8.2 Y–Si (3.18 Å) bonds per nm², for the two new faces together.", "The slab is bare and stoichiometric. A learned potential (PET-OMat) chose its cut and starting positions, from which r²SCAN relaxed it. A reconstruction may have been missed, and no other thickness was tried.", "The remaining notes are on the crystal's structure and ground state.", "r²SCAN can give a metal moments that are too large, or that the real one lacks, and can choose the wrong order."], "caution": "The crystal's structure or ground state is in some doubt; see the notes after the results.", "structure": {"cell": {"a": 7.669, "b": 9.226, "c": 6.348}, "sites": [["Y", "4c", 0.0331, 0.25, 0.1347], ["Y", "8d", 0.1769, 0.0578, 0.6516], ["Si", "4c", 0.376, 0.25, 0.9346]], "relaxed_in": "r²SCAN", "starting_structure": "a calculated one from the Open Quantum Materials Database", "slab": {"atoms": 32, "thickness_A": 18.5, "surface_cell": {"a": 6.35, "b": 7.67, "gamma": 90.0}}}, "values": {"surface_energy_J_per_m2": 1.17, "work_function_eV": 2.86, "tensile_surface_stress_averaged_over_directions_N_per_m": 1.5, "outer_atoms_move_out_from_slab_middle_A": {"Y": -0.12}}, "ground_state": {"method": "r²SCAN", "program": "dft", "energy_above_hull_meV_per_atom": 24, "magnetic_order": "ferromagnetic", "kind_of_order_is_decided_in_this_method": false}, "notes_on_the_results": {"notes": ["The remaining notes are on the crystal's structure and ground state.", "The magnetic order is undecided, since the lowest states are too close to rank with confidence."]}, "run_times": {"this_property": ["The learned potential PET-OMat, first guess at the structure, which DFT may not use (16 atoms): 9 s on 4 vCPUs (AMD EPYC).", "The learned potential PET-OMat, screening and relaxations of candidate slabs, 3 runs (at most 96 atoms): from 55 s (1 face) to 4.2 min (13 faces) on 16 vCPUs, summing to 6.4 min.", "r²SCAN relaxation in a fixed cell (32 atoms, 30 k-points, spin-polarised, cell with vacuum, 4 steps): 9 s on one H100 GPU.", "r²SCAN relaxation in a fixed cell, 3 runs (32 atoms, spin-polarised, cell with vacuum): from 2.7 min (20 k-points, 6 steps) to 7.3 min (24 k-points, 6 steps) on 16 vCPUs, summing to 15 min.", "r²SCAN single point, 5 runs (spin-polarised): from 1.9 min (16 atoms, 528 k-points) to 8.8 min (32 atoms, 54 k-points, cell with vacuum) on 16 vCPUs (Intel Xeon), summing to 28 min.", "r²SCAN single point, 2 runs (16 atoms, spin-polarised): 2.4 min (486 k-points) and 8.1 min (576 k-points) on 4 vCPUs.", "Together these used 14 vCPU-hours and 9 s of an H100.", "These runs were for 4 cuts of its faces together."]}}